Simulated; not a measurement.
{"material": "amorphous SiO₂/largely crystalline HfO₂ with an oxide layer of 75% Dy and 25% Nb", "family": "dipole layers between amorphous silica and largely crystalline hafnia", "design": {"dopant": "Dy", "codopant": "Nb", "share": 25}, "added_cations_1e14_per_cm2": {"Dy": 5.44, "Nb": 1.81}, "method": "Learned potentials made this structure. NEP89 quenched the two films, and PET-MAD relaxed them, and then, with every mass set to 25 u, melted the middle of the stack at 5000 K, held it at 3200 K for 4.5 ps, cooled it to 1400 K in 9 ps and then to 100 K, and relaxed it. r²SCAN in our DFT code at 500 eV (PAW, Γ point, dipole correction) then relaxed it for up to 12 steps, towards 0.12 eV/Å. Atoms tagged 0 stayed where the potentials put them, and those tagged 2 moved as one body. The undoped stacks' and crystalline oxides' values were calculated beforehand in our DFT code, with the same PAW files. A threshold shift is the vacuum step of a blank, which is the same stack with a layer of HfO₂, less this stack's. The learned potential is poor for open 4f shells, so it melted Y in place of Dy, and only the DFT relaxation tells the two apart. There Dy is trivalent, with its 4f electrons held in the core, so their levels are left out of the gap.", "check_against_measurements": "This method missed its check: for six elements, differences between mean shifts were 0.32 V off, where 0.25 was allowed and predicting no change gives 0.44. That supports a large change's direction, and not its size. The other quantities are unchecked. Measured with Dy alone, in other stacks: about −0.25 V from a 1 nm cap, of which an unknown share reached the interface (Van Elshocht et al., Journal of Vacuum Science and Technology B 27, 209, 2009). No measured shift was compared for Nb.", "limits": "There is no silicon channel, gate metal or fixed charge, and the layer was put at the interface by hand. The potentials have no explicit long-range electrostatics. PET-MAD's energies favour large dipoles more than r²SCAN's do, so it probably exaggerates differences between layers. The slab's free faces can set its gap. The melt's height is fixed by an assumed volume for each oxide, which the added thickness mostly repeats.", "note": "This is one small glass. Its step scatters from glass to glass by 0.6 to 1.2 V, depending on the layer, so only the mean of many is a prediction. A state's shares are as our DFT code divides it among the atoms, and another division would give other shares.", "caution": "Some of these results are doubtful; see the notes after them.", "zero_of_the_shifts": "The blank only adds HfO₂ to HfO₂, which should shift nothing, yet its vacuum step lies 0.26 ± 0.05 V from that of the stack with no layer, for an unknown cause. So the zero of these shifts is unsure by about that much, and those from the blank were mostly more negative than the measured ones.", "threshold_shift_of_all_cells_V": {"mean": -0.32, "standard_error": 0.066, "cells": 128, "mean_from_the_stack_with_no_layer": -0.056}, "r2SCAN": {"vacuum_step_hafnia_less_silica_eV": -0.959, "slab_gap_eV": 3.722, "highest_filled_state_shares": {"O": 0.96, "Si": 0.0, "Hf": 0.04, "Dy": 0.0, "Nb": 0.0}, "lowest_empty_state_shares": {"O": 0.37, "Si": 0.0, "Hf": 0.04, "Dy": 0.07, "Nb": 0.51}, "threshold_shift_V": -0.686, "largest_force_left_eV_per_angstrom": 0.061, "dopants": {"Dy": {"effective_coordination_number": 5.44, "oxygen_bond_angstrom": 2.271, "share_of_its_oxygens_on_Si": 0.28, "share_of_its_oxygens_on_Hf": 0.59}, "Nb": {"effective_coordination_number": 5.16, "oxygen_bond_angstrom": 1.957, "share_of_its_oxygens_on_Si": 0.08, "share_of_its_oxygens_on_Hf": 0.58}}, "Si_O_Si_bridges": 47, "oxygens_on_one_Si": 3, "O_O_bonds": 0}, "structure_from_the_learned_potentials": {"cell_angstrom": [10.5, 10.5, 29.0], "elements": "O Si Si O O Si Si O O Si O O Si O O O O O Si O O O O O O O O O Si O O Si O O O Si Si O O O Si O O O Si O O Si O O Si Si Si O Si O O O O Si O O Si Si Si O Si Si O O O O O O Hf O Hf Hf O O O O Hf Hf O Hf O O O O O O Hf Hf O O Hf Hf O O Hf O O Hf Hf O O O O Hf Hf O O Hf O O Hf O O O O O Hf O O Hf O Hf O Hf O O O O Hf O O O Hf O O O O Hf O O Dy O Dy Nb O O O Nb Dy O O Dy Dy O Dy O O O O O", "tags": "0111010000010110100011110101010100000000111101111010001110010101110110011122112221212211122212112211221222211112112111221212121112222212112211211111111111111111111111", "positions_angstrom": [[0.079, 10.281, 7.479], [6.802, 4.06, 11.607], [6.258, 6.389, 9.886], [1.078, 3.57, 9.604], [1.404, 2.57, 7.276], [6.476, 3.678, 8.796], [5.028, 10.358, 6.844], [2.867, 2.865, 5.165], [10.083, 4.404, 7.499], [9.795, 4.608, 5.888], [2.537, 8.238, 8.248], [7.459, 3.572, 10.132], [1.362, 2.436, 5.654], [9.241, 8.58, 11.547], [5.192, 0.639, 10.771], [9.0, 10.304, 5.32], [7.777, 6.968, 10.1], [5.268, 10.115, 8.423], [1.043, 3.939, 8.075], [8.203, 4.44, 5.536], [8.643, 9.193, 9.021], [6.023, 5.462, 11.23], [8.529, 1.307, 12.078], [0.652, 8.984, 9.832], [4.459, 1.349, 6.54], [0.363, 0.048, 12.061], [0.972, 0.906, 5.264], [3.785, 9.191, 10.775], [0.024, 10.211, 5.842], [2.187, 4.617, 11.646], [4.045, 9.175, 6.311], [4.685, 2.17, 10.675], [6.815, 3.069, 7.32], [0.403, 8.743, 5.321], [2.076, 5.134, 7.681], [9.358, 0.05, 8.532], [3.682, 5.298, 7.902], [0.218, 3.483, 5.127], [10.279, 6.094, 5.438], [7.656, 1.917, 5.201], [2.706, 5.849, 10.725], [3.579, 8.992, 13.446], [7.687, 4.147, 12.919], [0.493, 2.503, 11.788], [0.621, 7.326, 6.061], [3.731, 5.38, 9.546], [3.078, 2.283, 10.915], [5.231, 9.414, 9.944], [5.395, 7.728, 9.58], [2.228, 7.192, 5.85], [0.284, 9.058, 11.395], [4.264, 2.882, 6.011], [7.805, 0.562, 6.065], [8.265, 0.832, 7.611], [9.956, 1.298, 11.404], [5.154, 2.857, 9.307], [6.241, 5.301, 8.644], [6.435, 10.212, 6.061], [4.238, 3.925, 7.269], [3.19, 8.368, 12.027], [4.31, 6.599, 7.149], [1.428, 6.569, 9.993], [3.308, 7.849, 6.859], [1.732, 3.199, 11.02], [1.163, 7.757, 8.902], [9.836, 0.964, 9.803], [7.058, 3.302, 5.749], [8.095, 8.513, 10.37], [3.474, 6.804, 11.769], [5.545, 3.432, 5.132], [0.199, 7.421, 7.645], [6.766, 9.402, 10.792], [9.737, 7.488, 20.13], [1.923, 6.843, 19.869], [4.249, 3.775, 22.347], [0.367, 3.778, 23.822], [5.128, 9.03, 19.782], [10.282, 7.536, 16.357], [5.665, 5.53, 21.864], [3.135, 5.525, 22.059], [2.809, 0.274, 23.87], [6.58, 5.707, 15.698], [6.913, 2.024, 23.448], [0.178, 5.672, 19.666], [8.386, 5.526, 22.06], [6.914, 9.024, 23.448], [8.69, 2.961, 17.487], [1.814, 0.263, 20.169], [6.618, 10.158, 15.919], [8.058, 7.274, 23.871], [5.618, 3.778, 23.819], [5.662, 2.028, 21.862], [9.023, 2.09, 19.345], [1.664, 9.023, 23.449], [1.288, 1.218, 15.625], [1.806, 7.036, 16.02], [1.664, 5.524, 23.45], [4.25, 7.275, 22.349], [1.803, 4.45, 19.039], [8.878, 0.45, 17.686], [1.664, 2.024, 23.447], [0.368, 0.278, 23.821], [8.514, 8.138, 17.133], [9.501, 3.775, 22.348], [9.5, 7.277, 22.348], [0.367, 7.28, 23.824], [0.413, 2.029, 21.864], [10.465, 5.919, 17.723], [3.228, 9.818, 15.858], [5.091, 2.184, 19.337], [3.328, 7.996, 16.884], [3.136, 9.024, 22.06], [0.425, 2.05, 18.397], [5.25, 4.567, 16.625], [8.059, 0.274, 23.87], [6.36, 9.092, 13.573], [8.849, 9.224, 18.817], [3.774, 3.559, 20.354], [2.808, 7.272, 23.872], [3.135, 2.027, 22.058], [6.456, 3.112, 15.944], [8.385, 9.026, 22.059], [1.865, 2.173, 19.836], [2.81, 3.774, 23.873], [4.579, 0.383, 20.251], [9.499, 0.276, 22.346], [9.384, 0.229, 20.213], [3.609, 5.462, 19.556], [7.057, 1.873, 19.11], [4.249, 0.276, 22.347], [5.617, 0.279, 23.82], [0.415, 5.53, 21.865], [8.386, 2.026, 22.058], [5.617, 7.278, 23.823], [1.398, 8.856, 19.85], [0.414, 9.028, 21.863], [1.512, 8.402, 12.23], [5.068, 7.968, 15.943], [6.914, 5.524, 23.449], [5.664, 9.028, 21.865], [4.544, 7.152, 20.258], [3.729, 6.036, 17.587], [8.06, 3.774, 23.872], [7.183, 1.431, 16.895], [3.335, 8.876, 18.668], [9.136, 6.404, 15.141], [1.528, 9.952, 14.268], [0.1, 3.712, 15.768], [6.605, 0.615, 12.508], [5.102, 9.698, 14.84], [4.822, 0.949, 14.274], [8.756, 1.72, 15.282], [5.255, 1.275, 17.497], [10.196, 2.012, 16.416], [3.457, 1.605, 16.283], [0.405, 8.852, 18.15], [9.664, 3.858, 20.192], [7.331, 7.703, 15.388], [1.725, 4.9, 16.785], [10.44, 8.986, 15.026], [8.261, 4.297, 15.03], [5.629, 2.848, 11.876], [3.15, 2.026, 18.407], [6.878, 9.064, 19.048], [5.298, 4.214, 18.567], [3.517, 3.793, 15.958]]}, "structure_after_r2SCAN": {"cell_angstrom": [10.5, 10.5, 29.0], "elements": "O Si Si O O Si Si O O Si O O Si O O O O O Si O O O O O O O O O Si O O Si O O O Si Si O O O Si O O O Si O O Si O O Si Si Si O Si O O O O Si O O Si Si Si O Si Si O O O O O O Hf O Hf Hf O O O O Hf Hf O Hf O O O O O O Hf Hf O O Hf Hf O O Hf O O Hf Hf O O O O Hf Hf O O Hf O O Hf O O O O O Hf O O Hf O Hf O Hf O O O O Hf O O O Hf O O O O Hf O O Dy O Dy Nb O O O Nb Dy O O Dy Dy O Dy O O O O O", "tags": "0111010000010110100011110101010100000000111101111010001110010101110110011122112221212211122212112211221222211112112111221212121112222212112211211111111111111111111111", "positions_angstrom": [[0.079, 10.281, 7.479], [6.797, 4.063, 11.572], [6.245, 6.389, 9.862], [1.073, 3.575, 9.603], [1.404, 2.57, 7.276], [6.456, 3.679, 8.784], [5.028, 10.358, 6.844], [2.867, 2.865, 5.165], [10.083, 4.404, 7.499], [9.795, 4.608, 5.888], [2.537, 8.238, 8.248], [7.448, 3.582, 10.099], [1.362, 2.436, 5.654], [9.217, 8.556, 11.522], [5.174, 0.627, 10.77], [9.0, 10.304, 5.32], [7.766, 6.965, 10.05], [5.268, 10.115, 8.423], [1.043, 3.939, 8.075], [8.203, 4.44, 5.536], [8.64, 9.193, 9.006], [6.014, 5.468, 11.205], [8.524, 1.316, 12.002], [0.628, 8.979, 9.805], [4.459, 1.349, 6.54], [0.349, 0.035, 11.998], [0.972, 0.906, 5.264], [3.754, 9.191, 10.736], [0.024, 10.211, 5.842], [2.185, 4.606, 11.643], [4.045, 9.175, 6.311], [4.678, 2.16, 10.659], [6.815, 3.069, 7.32], [0.403, 8.743, 5.321], [2.076, 5.134, 7.681], [9.358, 0.05, 8.532], [3.682, 5.298, 7.902], [0.218, 3.483, 5.127], [10.279, 6.094, 5.438], [7.656, 1.917, 5.201], [2.699, 5.833, 10.716], [3.528, 8.975, 13.397], [7.706, 4.148, 12.854], [0.499, 2.491, 11.779], [0.621, 7.326, 6.061], [3.726, 5.358, 9.544], [3.072, 2.275, 10.902], [5.222, 9.419, 9.942], [5.373, 7.725, 9.581], [2.228, 7.192, 5.85], [0.256, 9.034, 11.365], [4.264, 2.882, 6.011], [7.805, 0.562, 6.065], [8.265, 0.832, 7.611], [9.959, 1.302, 11.365], [5.147, 2.832, 9.285], [6.209, 5.3, 8.621], [6.435, 10.212, 6.061], [4.238, 3.925, 7.269], [3.166, 8.354, 11.978], [4.31, 6.599, 7.149], [1.428, 6.561, 9.983], [3.308, 7.849, 6.859], [1.73, 3.193, 11.012], [1.164, 7.751, 8.898], [9.861, 0.987, 9.763], [7.058, 3.302, 5.749], [8.075, 8.507, 10.343], [3.471, 6.794, 11.75], [5.545, 3.432, 5.132], [0.199, 7.421, 7.645], [6.762, 9.406, 10.762], [9.668, 7.573, 19.832], [1.879, 6.922, 19.59], [4.212, 3.858, 22.049], [0.33, 3.861, 23.524], [5.1, 9.116, 19.506], [10.221, 7.623, 16.11], [5.628, 5.613, 21.566], [3.098, 5.608, 21.761], [2.772, 0.357, 23.572], [6.538, 5.806, 15.497], [6.876, 2.107, 23.15], [0.137, 5.756, 19.377], [8.35, 5.608, 21.762], [6.877, 9.107, 23.15], [8.617, 3.069, 17.183], [1.781, 0.365, 19.882], [6.677, 10.233, 15.599], [8.022, 7.357, 23.573], [5.581, 3.861, 23.522], [5.625, 2.111, 21.564], [8.958, 2.191, 19.052], [1.627, 9.106, 23.151], [1.243, 1.292, 15.364], [1.744, 7.138, 15.751], [1.627, 5.607, 23.152], [4.214, 7.358, 22.051], [1.752, 4.532, 18.742], [8.855, 0.559, 17.407], [1.627, 2.107, 23.15], [0.331, 0.361, 23.523], [8.457, 8.225, 16.899], [9.464, 3.858, 22.05], [9.463, 7.36, 22.05], [0.33, 7.363, 23.526], [0.376, 2.112, 21.566], [10.405, 5.991, 17.443], [3.159, 9.902, 15.702], [5.023, 2.246, 19.028], [3.241, 8.074, 16.691], [3.099, 9.107, 21.762], [0.356, 2.138, 18.118], [5.173, 4.666, 16.343], [8.022, 0.357, 23.572], [6.208, 9.085, 13.401], [8.816, 9.294, 18.572], [3.726, 3.633, 20.063], [2.772, 7.355, 23.574], [3.098, 2.11, 21.76], [6.356, 3.182, 15.714], [8.349, 9.109, 21.762], [1.8, 2.269, 19.54], [2.773, 3.857, 23.575], [4.536, 0.46, 19.959], [9.462, 0.359, 22.048], [9.333, 0.333, 19.919], [3.56, 5.537, 19.274], [6.99, 1.969, 18.798], [4.212, 0.359, 22.049], [5.58, 0.362, 23.522], [0.378, 5.613, 21.567], [8.349, 2.109, 21.76], [5.58, 7.361, 23.525], [1.389, 8.954, 19.574], [0.377, 9.111, 21.566], [1.487, 8.374, 12.177], [5.047, 8.104, 15.896], [6.877, 5.607, 23.151], [5.627, 9.111, 21.567], [4.518, 7.227, 19.954], [3.651, 6.109, 17.311], [8.023, 3.857, 23.574], [7.116, 1.497, 16.624], [3.266, 8.964, 18.453], [9.085, 6.486, 14.917], [1.491, 9.988, 14.122], [0.057, 3.747, 15.54], [6.605, 0.649, 12.495], [5.029, 9.749, 14.723], [4.747, 0.997, 14.114], [8.672, 1.787, 15.015], [5.183, 1.252, 17.215], [10.125, 2.025, 16.148], [3.411, 1.726, 15.987], [0.379, 8.942, 17.88], [9.622, 3.947, 19.897], [7.289, 7.784, 15.142], [1.664, 4.981, 16.486], [10.318, 9.093, 14.791], [8.249, 4.369, 14.964], [5.624, 2.852, 11.841], [3.089, 2.129, 18.104], [6.844, 9.213, 18.774], [5.223, 4.277, 18.267], [3.445, 3.895, 15.649]]}, "notes_on_the_results": {"known_limit": "Where our DFT code holds a lanthanide's 4f shell in the core, it uses pslibrary's PAW files with an added f projector. That projector was set by agreement with VASP, so a repeat in VASP isn't wholly independent. "}, "run_times": ["melt and quench of 2 cells with the learned potential PET-MAD, 64 runs (166 atoms): 2,020 to 5,031 s each on 4 vCPUs (AMD EPYC, Intel Xeon).", "r²SCAN relaxation in our DFT code, 128 runs (166 atoms): 117 to 952 s each on 16 vCPUs (AMD EPYC, Intel Xeon).", "HSE06 single point in our DFT code, 4 runs (166 atoms): 514 to 1,185 s each on 16 vCPUs (AMD EPYC, Intel Xeon)."]}